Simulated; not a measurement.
{"formula": "TiTaC2", "space_group": "P4/mmm", "property": "dilute substitutional solute", "of": {"solute": "P"}, "method": {"name": "r²SCAN supercell, relaxed in a fixed cell and corrected for its strain", "program": "dft", "known_error": "In pure non-magnetic metals, plain r²SCAN missed 22 measured heats of solution by 0.13 eV on average and up to 0.5, 32 changes of volume by 0.6 Å³ and up to 3.8, with transition metals' the worst, and 18 bindings with a vacancy by 0.07 eV and up to 0.2, and all three heats at saturation were 0.3 to 0.7 eV too high; no compound was checked."}, "notes": ["One atom of P took the place of one of C or Ti or Ta in a supercell of 68 atoms that repeats every 9.3 Å, and the atoms were relaxed in the fixed cell. Each of four unlike sites was calculated.", "No site between the atoms was calculated. Each relaxation kept its starting symmetry, so a lower form with less would have been missed. Zero-point motion and the entropy of vibrations are left out.", "An element's sites are numbered in the order in which the structure lists them.", "The values leave out spin–orbit coupling."], "caution": "Some of these results are doubtful; see the notes after them.", "values": {"replaces": "C", "site": ["C", "1c", 0.5, 0.5, 0], "heat_of_solution_from_its_element_eV": 0.53, "chemical_potential_of_the_replaced_atom_for_that_heat_from_its_element_eV": -0.82, "heat_of_solution_at_saturation_eV": 1.94, "change_of_volume_Å3_per_solute_atom": 9.6}, "structure": {"cell": {"a": 3.115, "c": 4.391}, "sites": [["Ti", "1a", 0, 0, 0], ["Ta", "1d", 0.5, 0.5, 0.5], ["C", "1b", 0, 0, 0.5], ["C", "1c", 0.5, 0.5, 0]], "relaxed_in": "r²SCAN", "starting_structure": "an ordered model of a disordered alloy, made by putting other elements into a structure from the Materials Project or the Crystallography Open Database and relaxing it with the learned potential PET-OMat"}, "ground_state": {"method": "r²SCAN", "program": "dft", "energy_above_hull_meV_per_atom": 0, "magnetic_order": "none"}, "notes_on_the_results": {"notes": ["Its heat of solution on C2 is 0.53 eV, counted from black P (space group Cmce; measured enthalpies usually start from red P or else from white P, which lies higher). That is for the growth of the host that favours the solute most, with a chemical potential, counted from the element at 0 K, of −0.82 eV for C, in equilibrium with solid Ti₃Ta₃C₅ from our own calculations. It would be 1.30 eV on C1, 3.82 eV on Ti and 3.95 eV on Ta, in the growth that favours each. So those differences aren't site preferences. In a growth in which the host is poorest in C, the P prefers the site of C2 to that of Ti by 4.14 eV. In a growth in which the host is poorest in Ti, the P prefers the site of C2 to that of Ti by 2.47 eV. In a growth in which the host is poorest in Ta, the P prefers the site of C2 to that of Ti by 2.50 eV. At saturation the heat on C2 is 1.94 eV, with chemical potentials, counted from the elements at 0 K, of −0.59 eV for P and 0.00 eV for C, in equilibrium with solid Ti₃Ta₂C₅ from our own calculations and solid Ti₂Ta₄C₃P₃ from OQMD. That heat depends on how stable solid Ti₃Ta₂C₅ and solid Ti₂Ta₄C₃P₃ really are, for which only a predicted structure was used. The higher that is, the less dissolves.", "Relaxing moves the nearest atoms: 2 Ta by 0.18 Å outwards on average; 4 Ti by 0.15 Å outwards on average. By the cell's stress and the host's bulk modulus, each atom of P would swell the crystal by 9.6 Å³, or 90% of a mean atom's volume. For the fixed cell's strain, 0.08 eV has been taken off its energy there. For so large a misfit, larger cells changed the heats by up to 0.2 eV in our tests. No moment was put on the solute."]}, "run_times": {"this_property": ["Choice of a supercell: 3 s on 16 vCPUs (AMD EPYC).", "r²SCAN single point, 11 runs: from 12 s (4 atoms, 3,570 k-points) to 3.0 min (68 atoms, 210 k-points) on 16 vCPUs (AMD EPYC), summing to 14 min.", "r²SCAN relaxation in a fixed cell, 8 runs (68 atoms, 3×3×3 k-mesh): from 27 s (4 steps) to 47 s (6 steps) on 16 vCPUs (AMD EPYC), summing to 5.1 min.", "Together these used 5.2 vCPU-hours.", "Its runs, timed or not, include those on the perfect crystal, but not any shared ones behind its elements' energies and its competing phases."]}}